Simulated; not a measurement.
{"formula": "La5Ge3", "space_group": "P6_3/mcm", "property": "surface energy and work function", "of": {"face": "(1 0 -1 1)", "termination": "La, with Ge at 0.63 Å beneath it as cut"}, "method": {"name": "r²SCAN on a slab", "program": "dft", "known_error": "In our r²SCAN tests on four faces of Fe and Ni, work functions were 0.25 to 1.0 eV too low, and Fe's mean surface energy matched measurement; other magnets' are untested."}, "notes": ["The slab was started in the crystal's magnetic order, and no other was tried at the face.", "The surface stress is rough: in our test on one face of a metal, it went from 0.8 to 1.9 N/m with the mesh and the thickness.", "The cut parts a slightly buckled plane of atoms, and a face that ends in the whole plane can have very different values.", "The cut breaks 16.8 La–Ge (3.10 to 3.59 Å) and 8.4 La–La (3.41 to 3.81 Å) bonds per nm², for the two new faces together.", "The slab is bare and stoichiometric. A learned potential (PET-OMat) chose its cut and starting positions, from which r²SCAN relaxed it, with its middle held. A reconstruction may have been missed, and no other thickness was tried.", "The remaining notes are on the crystal's structure and ground state.", "r²SCAN can give a metal moments that are too large, or that the real one lacks, and can choose the wrong order."], "structure": {"cell": {"a": 9.112, "c": 6.821}, "sites": [["La", "4d", "1/3", "2/3", 0], ["La", "6g", 0.2618, 0, 0.25], ["Ge", "6g", 0.616, 0, 0.25]], "relaxed_in": "r²SCAN", "starting_structure": "a calculated one from the Materials Project", "slab": {"atoms": 32, "thickness_A": 10.3, "surface_cell": {"a": 9.11, "b": 11.38, "gamma": 66.4}}}, "values": {"surface_energy_J_per_m2": 0.89, "work_function_eV": 2.81, "tensile_surface_stress_averaged_over_directions_N_per_m": 1.0, "outer_atoms_move_out_from_slab_middle_A": {"La": -0.3}}, "ground_state": {"method": "r²SCAN", "program": "dft", "energy_above_hull_meV_per_atom": 36, "magnetic_order": "ferromagnetic"}, "run_times": {"this_property": ["The learned potential PET-OMat, first guess at the structure, which DFT may not use (16 atoms): 9 s on 4 vCPUs (AMD EPYC).", "The learned potential PET-OMat, screening and relaxations of candidate slabs, 3 runs (at most 96 atoms): from 70 s (1 face) to 4.0 min (12 faces) on 16 vCPUs (AMD EPYC), summing to 6.9 min.", "r²SCAN relaxation in a fixed cell, with its SCF unconverged (32 atoms, 16 k-points, spin-polarised, cell with vacuum, 4 steps): 26 min on 16 vCPUs (AMD EPYC).", "r²SCAN relaxation in a fixed cell, 5 runs (32 atoms, spin-polarised, cell with vacuum): from 11 min (24 k-points, 4 steps) to 76 min (16 k-points, 9 steps) on 16 vCPUs, summing to 2.6 h.", "r²SCAN single point, 8 runs (spin-polarised): from 2.0 min (16 atoms, 360 k-points) to 28 min (32 atoms, 36 k-points, cell with vacuum) on 16 vCPUs, summing to 80 min.", "Together these used 72 vCPU-hours.", "These runs were for 5 cuts of its faces together."]}}